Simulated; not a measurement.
{"material": "Ni(001) on Ta-ended TaN(10−12) (tungsten carbide structure)", "family": "metal films on conducting carbides and nitrides", "design": {"metal": "Ni(001)", "substrate": "theta-TaN(10-12):Ta"}, "interface": "Ni(001) on Ta-ended TaN(10−12) (tungsten carbide structure)", "metal_structure": "fcc", "model": "A clean film on a clean face, at 0 K. It is strained to a common cell with at least six of its atoms to a layer, and never to a smaller one or a multiple of that, even where the two lattices match, so it usually meets the face at many different sites. The work of adhesion is the work to part them, or twice the metal's surface energy if that is less. The contact angle follows from it by the Young–Dupré equation.", "method": "r²SCAN+rVV10 with PAW at 450 eV, in the DFT code. The learned potential PET-MAD searched for the face's reconstruction and the film's placing, and DFT relaxed the lowest that it found, with the ceramic's lower half held and the film's outer layers rigid. There is no dipole correction. Each material's crystal and surface energy, and an insulator's band edges, were calculated once beforehand, and aren't among this design's timed runs.", "check_against_measurements": {"summary": "The work of adhesion was compared with published wetting, mostly read at second hand (Samsonov 1980, Xiao 1996, Nicholas 1998, Frage 2002, and others). Nearly all is of liquid drops, whose works were divided by 0.78, the median ratio of the liquids' measured tensions to the calculated surface energies. Only six pairs on these crystals were scored, too few for a verdict. Changes between Ag, Cu, Co and Ni on TiN were 0.89 J/m² off, against 1.68 for predicting none. The one change of substrate was 2.7 J/m² off, against a single doubtful angle for Co on ZrN, so the least change is supported only for a change of metal. On TiN and TiC, Ag, Cu, Co and Sn came out 0.5 to 1.2 J/m² too high. Pairs that reacted in the laboratory or were disputed were left out, though some are allowed here, such as Co on TiC. The angle was not scored, and the height is unchecked. Those six are all on the rock salt structure. Two that were found later, Cu on Mo₂C and Ag on Ti₂SnC, were missed by 0.1 and 0.2 J/m². The second was calculated to wet fully, so its value is just twice silver's surface energy. The other structures are unchecked, as are films of Sb, Bi and compounds.", "properties": {"work of adhesion": {"bar": "missed, with an error in a change of 1.30 J/m² where at most 0.45 was allowed, on 4 independent changes where 8 were needed", "least_change_taken_as_resolved": "1.5 J/m²"}}}, "known_limit": "The work to part is the strained film's, while the metal's surface energy is the unstrained one. The contact angle, the cap on the work of adhesion and any interface energy therefore mix the two, and may be biased where the strain changes the film's area by over 5%, as it does in this cell. The size of that bias wasn't calculated.", "warnings": ["This face's ending names its highest atoms, or an ionic crystal's highest cation, which needn't make up its whole outer plane.", "The pair was screened for reactions by a potential with no spin, which can miss this metal's."], "caution": "Some of these results are doubtful; see the notes after them.", "work_of_adhesion_J_per_m2": 4.7, "work_to_part_J_per_m2": 4.7, "work_to_part_before_sides_relax_J_per_m2": 7.03, "work_to_part_by_PET_MAD_J_per_m2": 4.77, "given_back_as_sides_relax_J_per_m2": {"film": 1.12, "ceramic": 1.21}, "contact_angle_degrees": 52, "metal_surface_energy_J_per_m2": 2.91, "ceramic_surface_energy_mean_of_both_faces_J_per_m2": 3.75, "first_layer_above_highest_ceramic_atom_angstrom": 1.08, "first_layer_to_nearest_ceramic_atom": {"Ni–N": {"least_angstrom": 2.98, "mean_angstrom": 3.27, "film_atoms": 15, "film_atoms_near_the_least": 11, "near_means_within_angstrom": 0.35}, "Ni–Ta": {"least_angstrom": 2.34, "mean_angstrom": 2.46, "film_atoms": 15, "film_atoms_near_the_least": 14, "near_means_within_angstrom": 0.35}}, "in_the_top_angstrom_of_a_cell_of_the_bare_face": "1 Ta and 1 N", "area_angstrom2": 85.5, "film_principal_strains": [0.015, -0.0655], "angle_as_laid_between_film_shortest_in_plane_bond_and_face_shortest_repeat_degrees": 9.4, "k_mesh": [3, 3, 1], "crystals": ["TaN is indexed in P-6m2, with a = 2.930 Å, c = 2.880 Å, as DFT relaxed it. It started from the Crystallography Open Database's entry 1538016, which PET-MAD relaxed first."], "structure_relaxed_by_PET_MAD": {"cell_angstrom": [[-7.844, -2.618, 0.0], [1.27, -10.473, 0.0], [0.0, 0.0, 26.508]], "elements": ["N", "N", "N", "N", "N", "Ta", "Ta", "Ta", "Ta", "Ta", "N", "N", "N", "N", "N", "Ta", "Ta", "Ta", "Ta", "Ta", "N", "N", "N", "N", "N", "Ta", "Ta", "Ta", "Ta", "Ta", "N", "N", "N", "N", "N", "Ta", "Ta", "Ta", "Ta", "Ta", "N", "N", "N", "N", "N", "Ta", "Ta", "Ta", "Ta", "Ta", "N", "N", "N", "N", "N", "Ta", "Ta", "Ta", "Ta", "Ta", "N", "N", "N", "N", "N", "Ta", "Ta", "Ta", "Ta", "Ta", "Ni", "Ni", "Ni", "Ni", "Ni", "Ni", "Ni", "Ni", "Ni", "Ni", "Ni", "Ni", "Ni", "Ni", "Ni", "Ni", "Ni", "Ni", "Ni", "Ni", "Ni", "Ni", "Ni", "Ni", "Ni", "Ni", "Ni", "Ni", "Ni", "Ni", "Ni", "Ni", "Ni", "Ni", "Ni", "Ni", "Ni", "Ni", "Ni", "Ni", "Ni", "Ni", "Ni", "Ni", "Ni", "Ni", "Ni", "Ni", "Ni", "Ni", "Ni", "Ni", "Ni", "Ni", "Ni", "Ni", "Ni", "Ni", "Ni", "Ni"], "positions_angstrom": [[-2.462, -3.681, 5.5], [-1.148, -1.063, 5.5], [-6.406, -11.536, 5.5], [-5.092, -8.918, 5.5], [-3.777, -6.3, 5.5], [-6.61, -9.795, 6.269], [-5.296, -7.176, 6.269], [-3.981, -4.558, 6.269], [-2.666, -1.94, 6.269], [-0.081, -9.795, 6.269], [-7.166, -6.237, 6.782], [-5.852, -3.619, 6.782], [-3.266, -11.474, 6.782], [-1.952, -8.855, 6.782], [-0.637, -6.237, 6.782], [-1.241, -4.294, 7.394], [0.074, -1.676, 7.394], [-5.185, -12.149, 7.394], [-3.871, -9.531, 7.394], [-2.556, -6.913, 7.394], [-5.872, -8.526, 8.01], [-4.557, -5.908, 8.01], [-3.243, -3.289, 8.01], [-1.928, -0.671, 8.01], [0.657, -8.526, 8.01], [0.033, -6.573, 8.775], [-6.497, -6.573, 8.775], [-5.182, -3.955, 8.775], [-3.867, -1.337, 8.775], [-1.282, -9.192, 8.775], [-0.591, -2.982, 9.154], [-7.12, -2.982, 9.154], [-4.535, -10.837, 9.154], [-3.22, -8.218, 9.154], [-1.906, -5.6, 9.154], [-5.154, -8.878, 10.006], [-3.854, -6.261, 10.026], [-2.543, -3.657, 10.014], [-1.226, -1.024, 10.028], [-6.48, -11.489, 10.027], [-7.113, -7.916, 10.431], [-5.8, -5.29, 10.434], [-4.476, -2.663, 10.441], [-1.874, -10.52, 10.484], [-0.57, -7.908, 10.489], [-1.236, -5.951, 11.29], [0.107, -3.346, 11.211], [-6.436, -3.342, 11.228], [-3.837, -11.162, 11.256], [-2.527, -8.539, 11.318], [-4.499, -7.563, 11.602], [-3.211, -4.96, 11.598], [-1.84, -2.389, 11.71], [0.767, -10.225, 11.745], [-5.783, -10.193, 11.604], [-6.346, -8.229, 12.533], [-5.119, -5.652, 12.623], [-3.836, -3.087, 12.553], [-1.175, -10.905, 12.641], [0.224, -8.235, 12.641], [-0.411, -4.679, 12.759], [-7.031, -4.698, 12.731], [-5.715, -2.084, 12.73], [-3.064, -9.893, 12.824], [-1.69, -7.274, 12.875], [-1.089, -5.814, 14.345], [-0.922, -2.831, 13.767], [-7.415, -2.866, 13.877], [-4.273, -11.005, 14.121], [-2.422, -8.558, 14.357], [-4.206, -12.936, 15.712], [-5.579, -14.948, 15.708], [-6.865, -16.901, 15.87], [-4.38, -9.001, 15.712], [-6.105, -11.408, 15.678], [-8.207, -12.309, 14.999], [-7.952, -14.458, 15.634], [-2.046, -12.728, 14.733], [-3.443, -15.04, 14.805], [-5.851, -6.859, 14.962], [-6.38, -9.244, 14.692], [-8.146, -10.139, 15.755], [-2.485, -10.722, 15.76], [-10.427, -6.966, 15.451], [-3.506, -6.652, 15.413], [-2.415, -12.725, 17.353], [-3.916, -14.606, 17.441], [-5.222, -16.618, 17.471], [-2.873, -9.215, 17.513], [-4.315, -11.134, 17.369], [-5.824, -13.071, 17.427], [-7.072, -15.054, 17.599], [-8.484, -16.909, 17.573], [-3.392, -5.598, 17.478], [-4.695, -7.584, 17.487], [-6.133, -9.559, 17.394], [-7.61, -11.471, 17.55], [-8.871, -13.404, 17.556], [-7.982, -8.151, 17.39], [-9.599, -9.859, 17.413], [-4.105, -12.891, 19.274], [-5.504, -14.811, 19.274], [-6.904, -16.731, 19.274], [-4.529, -9.4, 19.274], [-5.928, -11.32, 19.274], [-7.327, -13.24, 19.274], [-8.727, -15.16, 19.274], [-2.282, -14.462, 19.274], [-3.682, -16.382, 19.274], [-6.351, -7.829, 19.274], [-7.751, -9.749, 19.274], [-9.15, -11.669, 19.274], [-2.706, -10.971, 19.274], [-9.574, -8.178, 19.274], [-3.129, -7.48, 19.274], [-2.494, -12.716, 21.008], [-3.893, -14.636, 21.008], [-5.293, -16.557, 21.008], [-2.917, -9.225, 21.008], [-4.317, -11.145, 21.008], [-5.716, -13.066, 21.008], [-7.116, -14.986, 21.008], [-8.515, -16.906, 21.008], [-3.341, -5.734, 21.008], [-4.74, -7.654, 21.008], [-6.14, -9.574, 21.008], [-7.539, -11.495, 21.008], [-8.938, -13.415, 21.008], [-7.962, -8.004, 21.008], [-9.362, -9.924, 21.008]]}, "structure_relaxed_by_DFT": {"cell_angstrom": [[-7.844, -2.618, 0.0], [1.27, -10.473, 0.0], [0.0, 0.0, 26.508]], "elements": ["N", "N", "N", "N", "N", "Ta", "Ta", "Ta", "Ta", "Ta", "N", "N", "N", "N", "N", "Ta", "Ta", "Ta", "Ta", "Ta", "N", "N", "N", "N", "N", "Ta", "Ta", "Ta", "Ta", "Ta", "N", "N", "N", "N", "N", "Ta", "Ta", "Ta", "Ta", "Ta", "N", "N", "N", "N", "N", "Ta", "Ta", "Ta", "Ta", "Ta", "N", "N", "N", "N", "N", "Ta", "Ta", "Ta", "Ta", "Ta", "N", "N", "N", "N", "N", "Ta", "Ta", "Ta", "Ta", "Ta", "Ni", "Ni", "Ni", "Ni", "Ni", "Ni", "Ni", "Ni", "Ni", "Ni", "Ni", "Ni", "Ni", "Ni", "Ni", "Ni", "Ni", "Ni", "Ni", "Ni", "Ni", "Ni", "Ni", "Ni", "Ni", "Ni", "Ni", "Ni", "Ni", "Ni", "Ni", "Ni", "Ni", "Ni", "Ni", "Ni", "Ni", "Ni", "Ni", "Ni", "Ni", "Ni", "Ni", "Ni", "Ni", "Ni", "Ni", "Ni", "Ni", "Ni", "Ni", "Ni", "Ni", "Ni", "Ni", "Ni", "Ni", "Ni", "Ni", "Ni"], "positions_angstrom": [[-2.462, -3.681, 5.5], [-1.148, -1.063, 5.5], [-6.406, -11.536, 5.5], [-5.092, -8.918, 5.5], [-3.777, -6.3, 5.5], [-6.61, -9.795, 6.269], [-5.296, -7.176, 6.269], [-3.981, -4.558, 6.269], [-2.666, -1.94, 6.269], [-0.081, -9.795, 6.269], [-7.166, -6.237, 6.782], [-5.852, -3.619, 6.782], [-3.266, -11.474, 6.782], [-1.952, -8.855, 6.782], [-0.637, -6.237, 6.782], [-1.241, -4.294, 7.394], [0.074, -1.676, 7.394], [-5.185, -12.149, 7.394], [-3.871, -9.531, 7.394], [-2.556, -6.913, 7.394], [-5.872, -8.526, 8.01], [-4.557, -5.908, 8.01], [-3.243, -3.289, 8.01], [-1.928, -0.671, 8.01], [0.657, -8.526, 8.01], [0.033, -6.573, 8.775], [-6.497, -6.573, 8.775], [-5.182, -3.955, 8.775], [-3.867, -1.337, 8.775], [-1.282, -9.192, 8.775], [-0.591, -2.982, 9.154], [-7.12, -2.982, 9.154], [-4.535, -10.837, 9.154], [-3.22, -8.218, 9.154], [-1.906, -5.6, 9.154], [-5.151, -8.883, 9.992], [-3.844, -6.263, 10.002], [-2.534, -3.65, 9.998], [-1.224, -1.027, 10.019], [-6.478, -11.501, 10.017], [-7.097, -7.929, 10.426], [-5.781, -5.293, 10.427], [-4.466, -2.668, 10.429], [-1.866, -10.518, 10.478], [-0.555, -7.917, 10.486], [-1.22, -5.948, 11.273], [0.129, -3.344, 11.199], [-6.426, -3.349, 11.217], [-3.826, -11.176, 11.239], [-2.516, -8.544, 11.302], [-4.483, -7.566, 11.583], [-3.196, -4.962, 11.582], [-1.832, -2.388, 11.7], [0.763, -10.223, 11.746], [-5.778, -10.192, 11.604], [-6.325, -8.216, 12.526], [-5.106, -5.65, 12.595], [-3.84, -3.099, 12.538], [-1.167, -10.938, 12.647], [0.251, -8.234, 12.653], [-0.406, -4.662, 12.742], [-7.017, -4.692, 12.728], [-5.722, -2.088, 12.722], [-3.089, -9.898, 12.803], [-1.723, -7.27, 12.858], [-1.088, -5.834, 14.259], [-0.899, -2.835, 13.734], [-7.469, -2.853, 13.835], [-4.364, -10.966, 14.03], [-2.414, -8.586, 14.296], [-4.214, -12.902, 15.682], [-5.567, -14.931, 15.692], [-6.868, -16.864, 15.855], [-4.358, -9.007, 15.686], [-6.14, -11.428, 15.631], [-8.254, -12.33, 15.033], [-7.947, -14.468, 15.587], [-2.014, -12.847, 14.73], [-3.429, -15.054, 14.826], [-5.862, -6.86, 14.959], [-6.373, -9.215, 14.699], [-8.128, -10.152, 15.701], [-2.538, -10.812, 15.691], [-10.398, -7.065, 15.44], [-3.524, -6.696, 15.409], [-2.422, -12.729, 17.34], [-3.93, -14.583, 17.412], [-5.222, -16.606, 17.446], [-2.863, -9.245, 17.466], [-4.332, -11.138, 17.338], [-5.84, -13.057, 17.391], [-7.081, -15.045, 17.565], [-8.5, -16.9, 17.544], [-3.418, -5.588, 17.454], [-4.707, -7.596, 17.463], [-6.147, -9.57, 17.382], [-7.629, -11.464, 17.523], [-8.88, -13.405, 17.508], [-7.981, -8.151, 17.313], [-9.621, -9.849, 17.329], [-4.115, -12.888, 19.24], [-5.514, -14.808, 19.24], [-6.913, -16.728, 19.24], [-4.538, -9.397, 19.24], [-5.938, -11.317, 19.24], [-7.337, -13.237, 19.24], [-8.736, -15.157, 19.24], [-2.292, -14.459, 19.24], [-3.691, -16.379, 19.24], [-6.361, -7.826, 19.24], [-7.76, -9.746, 19.24], [-9.16, -11.666, 19.24], [-2.715, -10.968, 19.24], [-9.583, -8.175, 19.24], [-3.139, -7.477, 19.24], [-2.503, -12.713, 20.973], [-3.903, -14.633, 20.973], [-5.302, -16.554, 20.973], [-2.927, -9.222, 20.973], [-4.326, -11.142, 20.973], [-5.726, -13.062, 20.973], [-7.125, -14.982, 20.973], [-8.524, -16.903, 20.973], [-3.35, -5.731, 20.973], [-4.75, -7.651, 20.973], [-6.149, -9.571, 20.973], [-7.548, -11.492, 20.973], [-8.948, -13.412, 20.973], [-7.972, -8.0, 20.973], [-9.371, -9.92, 20.973]]}, "notes_on_the_results": {"warnings": ["The first layer's atoms have moved sideways against one another by 0.8 Å in rms, so that layer has turned or rearranged under the rest of the film, and the results are for that structure. In PET-MAD this placing takes 4.77 J/m² to part, against a median of 4.63 for all 16.", "The ceramic's top, from which the height is taken, is at its highest Ta, and 0.64 Å above the bare face's. Of the atoms in its outer 1 Å, 4 of 5 Ta have risen by 0.18 to 0.64 Å and 3 of 5 N have sunk by 0.11 to 0.13 Å. The rest have kept their heights within 0.1 Å.", "Relaxed from where they part, the two sides would give 5.35 J/m². The work to part is less, since a side lies lower when it's relaxed as it was first made."]}, "run_times": ["search of a film's placings with PET-MAD (130 atoms): 213 s on 16 vCPUs (AMD EPYC).", "r²SCAN+rVV10 relaxation of a slab (130 atoms): 425 s on 60 vCPUs (AMD EPYC).", "r²SCAN+rVV10 relaxation of a slab, 5 runs (60 to 70 atoms): 61 to 3,895 s each on 16 vCPUs (AMD EPYC)."]}